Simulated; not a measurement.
{"formula": "Th5Fe19P12", "space_group": "C2/m", "property": "magnetic ground state among collinear orders", "method": {"name": "r²SCAN", "program": "dft", "known_error": "On metals of V to Ni other than oxides and halides in our tests, it told rightly whether a magnet has a net moment or is an antiferromagnet in 82 of 96, made strong magnets' net moments 14% too large on average, and gave moments to 13 of 22 that have no magnetic order. Its competing phases and elements may have used any of our builds. Put on one zero, their energies agreed within 0.13 meV per atom in nine of ten, but about one magnetic run in fifty ended in another state."}, "notes": ["The moments are spins alone, and a site's is that within a sphere whose radius is about 0.4 of its atom's shortest bond.", "A label such as Th2 counts that element's sites, in the structure's order.", "The values with spin–orbit coupling rest on a further run, with no atom moved and the spins started along c. All the others leave it out.", "r²SCAN puts the magnetic metals Cr, Fe and Co too low in energy beside many of their compounds, so one that has been made can seem unstable, most of all where that element is among its competing phases.", "Plain r²SCAN's moments in the antiferromagnetic metals that we tested were about right where the measured ones are large, but 1 to 2 μB too high where those are about 2 μB or less. Plain r²SCAN also gives moments, small or large, to many metals that have no magnetic order.", "In square sheets of Fe in tetrahedra, r²SCAN gives moments that are too large, and often a gap. Real crystals with such sheets are mostly metals, with smaller moments or, as in FeSe and LiFeAs, no magnetic order."], "caution": "Some of these results are doubtful; see the notes after them.", "values": {"magnetic_order": "antiferromagnetic", "kind_of_order_is_decided_in_this_method": true, "net_moment_μB_per_formula_unit": 0.0, "site_moments_μB": {"Th2": [0.06, -0.06], "Th3": [0.08, -0.08], "Fe1": [2.72, -2.72], "Fe2": [2.46, -2.46], "Fe3": [2.21, -2.21], "Fe4": [2.54, -2.54], "Fe5": [2.71, -2.71], "Fe6": [1.47, -1.47], "Fe7": [2.28, -2.28], "Fe8": [2.62, -2.62], "Fe9": [2.72, -2.72], "Fe10": [2.18, -2.18], "P3": [0.03, -0.03]}, "with_spin_orbit": {"sizes_of_spin_moments_μB": {"Fe": {"from": 1.47, "to": 2.72}}}, "without_it_on_the_same_k_points": {"sizes_of_spin_moments_μB": {"Fe": {"from": 1.47, "to": 2.72}}}, "list_of_orders": [{"order": "the ground state's order (spins opposed in none of the Fe6–Fe8 pairs at 2.47 Å, none of the Fe10–Fe9 pairs at 2.50 Å, none of the Fe7–Fe7 pairs at 2.59 Å, all of the Fe2–Fe3 pairs at 2.62 Å, none of the Fe3–Fe8 pairs at 2.69 Å and all of the Fe6–Fe6 pairs at 2.76 Å)", "energy_meV_per_magnetic_atom": -45}, {"order": "spins opposed in none of the Fe6–Fe8 pairs at 2.47 Å, none of the Fe10–Fe9 pairs at 2.50 Å, all of the Fe7–Fe7 pairs at 2.59 Å, all of the Fe2–Fe3 pairs at 2.62 Å, none of the Fe3–Fe8 pairs at 2.69 Å and none of the Fe6–Fe6 pairs at 2.76 Å", "energy_meV_per_magnetic_atom": -15.9}, {"order": "spins opposed in none of the Fe6–Fe8 pairs at 2.47 Å, none of the Fe10–Fe9 pairs at 2.50 Å, none of the Fe7–Fe7 pairs at 2.59 Å, all of the Fe2–Fe3 pairs at 2.62 Å, none of the Fe3–Fe8 pairs at 2.69 Å and none of the Fe6–Fe6 pairs at 2.76 Å", "energy_meV_per_magnetic_atom": -15.5}, {"order": "parallel spins", "energy_meV_per_magnetic_atom": 0}, {"order": "spins opposed in all of the Fe6–Fe8 pairs at 2.47 Å, none of the Fe10–Fe9 pairs at 2.50 Å, none of the Fe7–Fe7 pairs at 2.59 Å, all of the Fe2–Fe3 pairs at 2.62 Å, all of the Fe3–Fe8 pairs at 2.69 Å and none of the Fe6–Fe6 pairs at 2.76 Å", "energy_meV_per_magnetic_atom": 55}]}, "structure": {"cell": {"a": 29.241, "b": 3.808, "c": 9.555, "beta": 103.63}, "sites": [["Th", "2a", 0, 0, 0], ["Th", "4i", 0.0796, 0, 0.6961], ["Th", "4i", 0.3201, 0, 0.7204], ["Fe", "2d", 0, 0.5, 0.5], ["Fe", "4i", 0.0258, 0, 0.3613], ["Fe", "4i", 0.1176, 0, 0.4064], ["Fe", "4i", 0.1578, 0, 0.9974], ["Fe", "4i", 0.2021, 0, 0.7671], ["Fe", "4i", 0.2585, 0, 0.4045], ["Fe", "4i", 0.2795, 0, 0.9941], ["Fe", "4i", 0.3429, 0, 0.4044], ["Fe", "4i", 0.4093, 0, 0.0178], ["Fe", "4i", 0.4326, 0, 0.7825], ["P", "4i", 0.1028, 0, 0.1463], ["P", "4i", 0.1991, 0, 0.5237], ["P", "4i", 0.2363, 0, 0.1617], ["P", "4i", 0.3489, 0, 0.1578], ["P", "4i", 0.4218, 0, 0.5395], ["P", "4i", 0.4848, 0, 0.2189]], "relaxed_in": "r²SCAN", "starting_structure": "a calculated one from the Materials Project"}, "ground_state": {"method": "r²SCAN", "program": "dft", "energy_above_hull_meV_per_atom": 56}, "notes_on_the_results": {"notes": ["By their coarse meshes of k-points, the list's energies can be several meV off.", "Spins are parallel out to 2.59 Å, and opposed in all of the Fe2–Fe3 pairs at 2.62 Å and in none of the Fe4–Fe7 pairs at 2.63 Å.", "This is the lowest state found from 77 collinear starts. The list's distances and energies, per Fe, are from rougher runs with fewer k-points, on one structure close to the final one. With the two compared states relaxed and with the full k-points, this state lies 17.3 meV per Fe below parallel spins. The list leaves out further states, from −8.5 up."]}}